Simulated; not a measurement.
{"formula": "K3Tl2NpS6", "space_group": "C2/m", "property": "electric field gradients and quadrupole couplings", "method": {"name": "r²SCAN+rVV10", "program": "dft", "known_error": "In our tests on 74 crystals, none a known magnet or with a U, 83 quadrupole couplings lay typically 10% from the measured ones, but small ones can be far off, and in four salts with nearly degenerate d orbitals Fe's Mössbauer splittings were mostly 1.6 to 3 times too large."}, "notes": ["The gradients are for atoms at rest. Vzz is the tensor's principal value of largest size. A coupling is the size of eQVzz/h, for the isotope's tabulated quadrupole moment Q (Stone, IAEA, INDC(NDS)-0833, 2021). A site's number counts its element's sites in the structure's order.", "Spin–orbit coupling is left out, which can move the gradients at and beside Tl and Np. In our tests it moved some heavy elements' by next to nothing, and Bi's in Bi₂Se₃ by over half.", "We haven't compared a gradient at Tl with measurement, so the known error doesn't cover it.", "The gradients are those of the magnetic state, whose order, uneven filling of the orbitals or slight distortion can give a site a gradient or an asymmetry that the structure's symmetry forbids. Where it makes a site's atoms differ, the largest is given. An NQR line leaves out the hyperfine field of that order, which would split it.", "The remaining notes are on the crystal's structure and ground state.", "A partly filled 5f shell has several states in r²SCAN, and a calculation can end in one that is up to 0.1 eV per atom above the lowest, with another gap and another ranking of the magnetic orders.", "The ground state's moments on neptunium are the spins alone, without the orbital moments that spin–orbit coupling brings. The real moments on neptunium, and their order, may be quite different, or they may vanish.", "r²SCAN+rVV10 can give a metal moments that are too large, or that the real one lacks, and can choose the wrong order."], "caution": "Some of these results are doubtful; see the notes after them.", "structure": {"cell": {"a": 7.042, "b": 12.202, "c": 7.639, "beta": 107.76}, "sites": [["K", "2a", 0, 0, 0], ["K", "4g", 0, 0.3268, 0], ["Tl", "4h", 0, 0.1655, 0.5], ["Np", "2d", 0, 0.5, 0.5], ["S", "4i", 0.2508, 0, 0.7102], ["S", "8j", 0.2293, 0.3399, 0.7071]], "relaxed_in": "r²SCAN+rVV10", "starting_structure": "a calculated one from the Alexandria database"}, "values": {"sites": {"K1": {"Vzz_1e21_V_per_m2": -1.93, "asymmetry": 0.1, "Vzz_axis": "at 41° to its shortest bond (to S)", "isotope": "39K", "quadrupole_coupling_size_MHz": 2.82, "highest_NQR_line_MHz": 1.41}, "K2": {"Vzz_1e21_V_per_m2": -1.8, "asymmetry": 0.13, "Vzz_axis": "at 41° to its shortest bond (to S)", "isotope": "39K", "quadrupole_coupling_size_MHz": 2.63, "highest_NQR_line_MHz": 1.32}, "Tl": {"Vzz_1e21_V_per_m2": 2.17, "asymmetry": 0.73}, "Np": {"Vzz_1e21_V_per_m2": null}, "S1": {"Vzz_1e21_V_per_m2": -5.56, "asymmetry": 0.2, "isotope": "33S", "quadrupole_coupling_size_MHz": 9.32, "highest_NQR_line_MHz": 4.69}, "S2": {"Vzz_1e21_V_per_m2": -5.44, "asymmetry": 0.37, "isotope": "33S", "quadrupole_coupling_size_MHz": 9.13, "highest_NQR_line_MHz": 4.67}}}, "ground_state": {"method": "r²SCAN+rVV10", "program": "dft", "energy_above_hull_meV_per_atom": 70, "magnetic_order": "antiferromagnetic", "kind_of_order_is_decided_in_this_method": false}, "notes_on_the_results": {"notes": ["In 10²¹ V/m², Vzz comes out as +2.2 (asymmetry 0.49) at Np. That isn't given as a value, since the f shell may be partly filled, and this calculation can't be relied on for which of its orbitals are filled.", "At Tl, S1 and S2, a coarser mesh of k-points may change the gradient by up to a quarter, or by 0.04 × 10²¹ V/m² where it is small.", "The remaining notes are on the crystal's structure and ground state.", "The magnetic order is undecided, since the lowest states are too close to rank with confidence.", "The ground state's Fermi level lies about 0.4 eV above a gap of about 0.4 eV, with 2 electrons between them for every 24 atoms. r²SCAN puts the filled 5f levels of neptunium too high and the empty ones too low, which can close a gap."]}, "run_times": {"this_property": ["r²SCAN+rVV10 single point with electric field gradients, 2 runs (24 atoms, spin-polarised): 70 s (147 k-points) and 2.0 min (324 k-points) on 16 vCPUs (AMD EPYC)."]}}